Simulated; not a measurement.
{"formula": "CdSnSbP", "space_group": "I2_12_12_1", "property": "infrared spectrum", "method": {"name": "r²SCAN+rVV10, from the harmonic vibrations at Γ and the Born charges, with the response to a field in r²SCAN", "program": "dft", "known_error": "In our tests of r²SCAN on 200 measured infrared and Raman lines of 41 crystals, half of the frequencies were within 1.6% and nine in ten within 7%, soft ones worst, but no intensity was compared with a measurement."}, "notes": ["By symmetry, the optical modes are 4A, seen in Raman spectra alone; and 5B1 + 6B2 + 6B3, seen in both Raman and infrared spectra.", "The lines are at their harmonic, transverse frequencies. Stability away from Γ wasn't calculated. Only some are described one by one, mostly the strongest. Intensities are areas, averaged over directions and for a mole of the formula as it's written. A relative one has the largest as 100. Brackets give the direction of the field that is absorbed. Only the main shares of the kinetic energy are given. A line with no motion named may still stretch bonds."], "caution": "Some of these results are doubtful; see the notes after them.", "values": {"infrared_active_lines": 17, "strongest_line_cm-1": null}, "structure": {"cell": {"a": 6.127, "b": 6.264, "c": 12.297}, "sites": [["Cd", "4c", 0, 0.25, 0.1033], ["Sn", "4c", 0, 0.25, 0.6175], ["Sb", "4a", 0.2352, 0, 0.25], ["P", "4b", 0.25, 0.5161, 0]], "relaxed_in": "r²SCAN+rVV10", "starting_structure": "a calculated one from the Open Quantum Materials Database"}, "ground_state": {"method": "r²SCAN+rVV10", "program": "dft", "energy_above_hull_meV_per_atom": 44, "magnetic_order": "none"}, "notes_on_the_results": {"notes": ["In r²SCAN+rVV10 the gap is only 0.08 eV, which is too small for us to rely on the response to a field. So the spectrum's numbers are only as calculated, and none but the number of lines counts as a value.", "Of the other modes, the infrared spectrum allows those at 43, 57, 67, 79, 126, 135 and 160 cm⁻¹, and forbids those at 63, 148, 170 and 298 cm⁻¹.", "The Born charges, as means over directions and each element's atoms, are 2.13 for Cd, 2.32 for Sn, −1.73 for Sb and −2.71 for P.", "Spin–orbit coupling closes the gap in r²SCAN+rVV10, so these values, which leave it out, may be far off.", "The remaining notes are on the crystal's structure and ground state.", "In r²SCAN+rVV10, a gap as narrow as this crystal's is often half the real one, or less."]}, "run_times": {"this_property": ["r²SCAN+rVV10 finite-difference Γ-point phonons with their ground state (8 atoms, 180 k-points): 6.6 min on 16 vCPUs (AMD EPYC).", "r²SCAN DFPT permittivity and Born charges with their ground state, 2 runs (8 atoms): 28 min (180 k-points, 7,488-point k-mesh for the field's response in a reduced basis) and 3.5 h (640 k-points, 7,728-point k-mesh for the field's response in a reduced basis) on 32 vCPUs.", "Together these used 129 vCPU-hours."]}}